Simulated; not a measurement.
{"material": "Pm-3m BaZrO₃(110), distorted by relaxation, on Im-3m Ta(110)", "what": "A dielectric film's permittivity, and the inverse capacitance of its ideal interface, calculated in r²SCAN+rVV10", "check_against_measurements": "The interface capacitance from this method failed its check against measurements, so it is only an ideal, abrupt interface's and shouldn't be taken for a real device's. On six measured capacitors it did worse than guessing, being about 60 m²/F too low for two of amorphous Al₂O₃, for which sapphire stood in, and from 7 too low to 9 too high for the others. The permittivities were far better than guessing, but also missed the bars that were set beforehand: the static one through a few crystals with soft modes, and the electronic one narrowly.", "cell": {"method": "Both lattices are from r²SCAN+rVV10 in VASP, and the electrode is strained to fit the film. This is the pair's smallest fit, whose faces needn't be those that would grow. The learned potential PET-MAD, with D3's dispersion, relaxed 32 placings and chose the endings and how the two lie. r²SCAN+rVV10 in our DFT code then relaxed the stack to 0.01 eV/Å, within any symmetry that it nearly had, and with the electrode's last 3 Å held where that potential left it. The DFT runs have no spin. It wasn't searched for unstable modes, and nothing tests whether the two would react.", "film": {"bulk_lattice_lengths_A": [4.195, 4.195, 4.195], "atoms": 80, "thickness_between_outer_atoms_A": 23.2, "plane_at_the_interface_before_relaxing": "2 O"}, "electrode": {"bulk_lattice_lengths_A": [3.294, 3.294, 3.294], "atoms": 30, "thickness_between_outer_atoms_A": 9.0, "plane_at_the_interface_before_relaxing": "6 Ta", "strain_in_the_plane": "+4.0% and +4.0%"}, "shortest_distance_across": "2.05 Å, from the electrode's Ta to the film's O"}, "warnings": ["Some of these results are doubtful; see the notes after them."], "with_frozen_ions": {"method": "r²SCAN+rVV10, with electrons and then holes drawn in by a charged sheet over the film. The ions are frozen.", "program": "our DFT code", "no_value": "The gate changed the filling of the film's own levels by more than our limit, which is 2% of the added carriers, with both electrons and holes. That says nothing of a real stack's leakage, since this functional's gaps are too narrow and the levels may belong to the film's cut faces."}, "bulk_crystal": {"method": "The dielectric response of the film's bulk crystal in r²SCAN+rVV10, along the film's normal, at 0 K and in a fixed cell", "program": "our DFT code", "known_error": "Against measurements, the electronic value was 5% too high on average (41 crystals). The static one was a median of 5% off (43), but up to 60% too high where a mode is soft, and over three times too high in rutile.", "pressure_at_this_lattice_GPa": -0.2, "static_permittivity": 50.1, "electronic_permittivity": 4.51}, "structure": {"about": "As relaxed above. The first 80 atoms are the film's.", "cell_in_the_plane_A": [[0.0, 5.932], [-8.389, 0.0]], "symbols": "O Ba Zr O O O Ba Zr O O O Ba Zr O O O Ba Zr O O O Ba Zr O O O Ba Zr O O O Ba Zr O O O Ba Zr O O O Ba Zr O O O Ba Zr O O O Ba Zr O O O Ba Zr O O O Ba Zr O O O Ba Zr O O O Ba Zr O O O Ba Zr O O Ta Ta Ta Ta Ta Ta Ta Ta Ta Ta Ta Ta Ta Ta Ta Ta Ta Ta Ta Ta Ta Ta Ta Ta Ta Ta Ta Ta Ta Ta", "positions_A": "-1.96 2.06 39.39; -4.06 3.28 38.45; -1.97 0.48 38.30; -4.06 6.04 38.44; -1.98 4.54 37.05; -1.98 1.53 36.64; -4.06 0.27 35.35; -1.97 3.28 35.41; -4.06 3.21 35.38; -1.94 1.84 33.82; -1.95 4.79 33.99; -4.06 3.24 32.44; -1.97 0.30 32.43; -4.06 0.27 32.47; -2.01 4.69 30.99; -1.98 1.71 30.90; -4.06 0.28 29.46; -1.97 3.25 29.47; -4.06 3.22 29.41; -1.90 1.79 27.96; -1.95 4.75 28.01; -4.06 3.24 26.50; -1.97 0.28 26.50; -4.06 0.32 26.57; -2.05 4.71 25.04; -1.99 1.75 25.00; -4.06 0.28 23.55; -1.97 3.25 23.54; -4.07 3.20 23.46; -1.87 1.80 22.02; -1.96 4.76 22.08; -4.04 3.23 20.59; -1.98 6.21 20.57; -4.07 0.38 20.71; -2.16 4.69 19.13; -2.02 1.72 18.99; -4.09 6.18 17.80; -1.91 3.26 17.52; -4.03 3.05 17.23; -2.17 5.00 16.23; -6.17 2.06 39.38; -8.26 3.28 38.43; -6.16 0.48 38.30; -8.26 6.04 38.42; -6.15 4.53 37.05; -6.15 1.53 36.64; -8.26 0.28 35.35; -6.16 3.28 35.41; -8.26 3.21 35.43; -6.19 1.84 33.82; -6.18 4.79 33.99; 0.13 3.25 32.43; -6.16 0.30 32.43; 0.13 0.24 32.40; -6.12 4.68 30.99; -6.15 1.70 30.89; 0.13 0.28 29.46; -6.16 3.25 29.47; 0.13 3.27 29.52; -6.23 1.80 27.94; -6.18 4.76 28.02; 0.13 3.25 26.50; -6.16 0.28 26.50; 0.13 0.24 26.44; -6.08 4.70 25.05; -6.14 1.73 24.98; 0.12 0.29 23.53; -6.16 3.25 23.54; 0.13 3.30 23.63; -6.26 1.82 22.00; -6.18 4.78 22.10; -8.27 3.25 20.59; -6.16 6.21 20.59; 0.13 6.15 20.52; -5.95 4.67 19.15; -6.13 1.69 18.97; -8.31 6.18 17.76; -6.18 3.27 17.59; 0.13 3.39 17.97; -6.31 5.00 16.28; -0.95 1.58 6.00; -2.35 0.59 8.09; -0.96 1.57 10.34; -2.34 0.61 12.56; -0.91 1.72 14.69; -3.75 2.57 6.00; -5.14 1.58 8.09; -3.75 2.59 10.35; -5.12 1.60 12.57; -3.88 2.51 14.98; -6.54 3.56 6.00; -7.94 2.57 8.09; -6.53 3.57 10.34; -7.94 2.57 12.52; -6.60 3.58 14.69; -0.95 4.55 6.00; -2.35 3.56 8.09; -0.94 4.54 10.33; -2.38 3.54 12.59; -0.96 4.50 14.66; -3.75 5.53 6.00; -5.14 4.55 8.09; -3.74 5.54 10.34; -5.13 4.56 12.58; -3.62 5.64 14.67; -6.54 0.59 6.00; -7.94 5.54 8.09; -6.53 0.60 10.33; -7.88 5.56 12.53; -6.44 0.63 14.78"}, "notes_on_the_results": {"warnings": ["In the film's middle, bonds have changed by 0.04 Å rms and the spacing by −0.2%. So it is no longer quite the named crystal."]}, "run_times": ["structure search with the learned potential PET-MAD and D3 (110 atoms): 175 s on 16 vCPUs (AMD EPYC).", "r²SCAN+rVV10 relaxation of the stack in our DFT code (110 atoms): 997 s on 16 vCPUs (AMD EPYC).", "r²SCAN+rVV10 gating of the stack with frozen ions in our DFT code, 2 runs (110 atoms): 757 to 1,433 s each on 16 vCPUs (AMD EPYC).", "r²SCAN+rVV10 dielectric response of the bulk crystal in our DFT code (5 atoms): 16 s on 16 vCPUs (AMD EPYC)."]}